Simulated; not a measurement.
{"formula": "NbNiIn", "space_group": "F-43m", "property": "spin–orbit splittings at the band edges", "method": {"name": "r²SCAN with spin–orbit coupling", "program": "dft", "known_error": "In our tests on 11 semiconductors with no atom heavier than tellurium, r²SCAN's split-off energies were typically 5% under the measured ones (in Carrier and Wei, arXiv:cond-mat/0403409), while its gaps are usually too narrow, and its spin splittings have had only one test against measurement (Sakano et al., arXiv:1205.3005)."}, "notes": ["The bands, and so the gap, were made self-consistent with spin–orbit coupling, with no atom moved.", "The remaining notes are on the crystal's structure and ground state.", "In an intermetallic compound, boride, carbide or silicide of a transition metal, the gap in r²SCAN can be too wide as well as too narrow."], "caution": "Some of these results are doubtful; see the notes after them.", "structure": {"cell": {"a": 5.959}, "sites": [["Nb", "4a", 0, 0, 0], ["Ni", "4c", 0.25, 0.25, 0.25], ["In", "4b", 0.5, 0.5, 0.5]], "relaxed_in": "r²SCAN", "starting_structure": "a calculated one from the Alexandria database"}, "values": {"r²SCAN_gap_without_the_coupling_eV": 0.26, "r²SCAN_gap_with_the_coupling_eV": 0.15, "valence_top_at": "X", "conduction_bottom_at": "X", "valence_spin_splitting_meV": 0, "valence_spin_splitting_coefficient_α_eV_Å": "under 0.05", "conduction_spin_splitting_meV": 0, "conduction_spin_splitting_coefficient_α_eV_Å": 0.23}, "ground_state": {"method": "r²SCAN", "program": "dft", "energy_above_hull_meV_per_atom": 52, "magnetic_order": "none"}, "notes_on_the_results": {"notes": ["In so narrow a gap the coupling may have inverted the bands, which this calculation doesn't check.", "Without the coupling, neither edge is a threefold level that lies clear of the other bands, so no split-off energy is given.", "Spins at the valence edge: the band's two branches lie within 1 meV of each other. Near X they have no splitting that is linear in k, or one with a coefficient under 0.05 eV Å. The fit gives about 0.023, which is too small to be resolved here.", "Spins at the conduction edge: the band's two branches lie within 1 meV of each other. Near X they part by 2αk, with a linear coefficient α of 0.23 eV Å across [1 0 0] and next to nothing along it. The spins turn the opposite way to k as k goes round the point, in Dresselhaus's pattern. Their component along any one axis makes up at most 50% of their squared length, with each direction of k weighted by its splitting squared. The points that are equivalent to it, or nearly, have other axes, and over them all the share is 33%. Rashba's pattern makes up 0% of the spins' squared length, with the same weights."]}, "run_times": {"this_property": ["r²SCAN+SOC single point with band energies (3 atoms, 7×7×7 k-mesh, with a search for the band edges over many further k-points): 10 s on 4 vCPUs (AMD EPYC)."]}}